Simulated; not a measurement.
{"formula": "Cu3CoF8", "space_group": "P1", "property": "magnetic ordering temperature, exchange couplings and magnons", "method": {"name": "r²SCAN+U (U = 3 eV on Cu and 2.3 eV on Co) fit to collinear orders' energies, with a classical Monte Carlo", "program": "The DFT code and UppASD 6.0.2", "known_error": "On oxides and fluorides with a U it was mostly too low, and came within a quarter of the measured ordering temperature for 7 of 9 in our first test but only 1 of 11 in a second, where it gave 0.1 to 2 times the measured one, and it was far too high for a ferromagnetic iodide."}, "notes": ["These values belong to the calculated collinear order, which may well not be the real one, and another order would have others.", "The couplings are from the energies of collinear orders, with the relaxed crystal held. 23 runs were made, in cells of up to 48 atoms. The k-meshes have 18 to 36 points.", "The Curie–Weiss temperature is much rougher than an ordering temperature, and can have the wrong sign where couplings compete.", "With a U the couplings and magnons may still be too strong. Classical spins order too low, which can hide that in the temperature.", "An element's sites are numbered as they come in the structure.", "The remaining notes are on the crystal's structure and ground state.", "In our tests on five chlorides and bromides, the gap in r²SCAN with a U was up to 1.5 eV too narrow. We have tested no fluoride, whose gap may be several eV too narrow.", "r²SCAN+U can choose the wrong magnetic order, or give one to a crystal that really has none.", "Where Cu is beyond divalent, the gap and the moments can be false: r²SCAN with a U gave both to LaCuO₃, whose films are paramagnetic metals (Wang et al., arXiv:2504.07369, 2025).", "With a U, an order of the d orbitals can distort a crystal far more than it really does."], "caution": "The crystal's structure or ground state is in some doubt; see the notes after the results.", "values": {"neel_temperature_K": null}, "structure": {"cell": {"a": 3.958, "b": 6.569, "c": 6.639, "alpha": 107.49, "beta": 104.08, "gamma": 90.36}, "sites": [["Cu", "1a", 0, 0, 0], ["Cu", "1a", 0.0695, 0.5926, 0.1876], ["Cu", "1a", 0.7242, 0.5887, 0.5873], ["Co", "1a", 0.6605, 0.9955, 0.3952], ["F", "1a", 0.015, 0.2852, 0.0268], ["F", "1a", 0.135, 0.9567, 0.3432], ["F", "1a", 0.1874, 0.5698, 0.4784], ["F", "1a", 0.5249, 0.0104, 0.0771], ["F", "1a", 0.5966, 0.6592, 0.247], ["F", "1a", 0.7065, 0.302, 0.5455], ["F", "1a", 0.7493, 0.8909, 0.6607], ["F", "1a", 0.9687, 0.6862, 0.9328]], "relaxed_in": "r²SCAN+U (U = 3 eV on Cu and 2.3 eV on Co)", "starting_structure": "a calculated one from the Alexandria database"}, "ground_state": {"method": "r²SCAN+U", "program": "dft", "energy_above_hull_meV_per_atom": 84, "magnetic_order": "antiferromagnetic"}, "notes_on_the_results": {"notes": ["Without a U, this fit gave KCuF₃ five times its measured temperature, so with spins on Cu none of the figures below is given as a value.", "They are fitted to E = −Σ J e·e over pairs of unit vectors, so a positive J favours parallel spins. There are 17 couplings, out to 4.0 Å, which take in those of longer bonds. Of the couplings, 2 are too small to tell from none, and taken as none. The fit misses the energies by 0.06 meV per spin, where those energies span 17 meV per spin. The spins are Cu2 1.0, Cu1 1.0, Cu3 1.0 and Co 3.0 μB, by the orders' net moments.", "The chief couplings in meV, each with the first atom's number of such neighbours and how their spins lie: Cu1–Cu3 −1.5 (1 at 3.17 Å, opposed); Cu1–Co −0.6 (1 at 3.23 Å, opposed), −0.47 (1 at 3.90 Å, opposed); Cu2–Co +0.8 (1 at 3.24 Å, parallel), −0.5 (1 at 3.24 Å, opposed); Cu2–Cu1 −2.0 (1 at 3.26 Å, parallel), −3.6 (1 at 3.70 Å, opposed); Cu2–Cu3 −0.26 (1 at 3.27 Å, parallel), −1.5 (1 at 3.88 Å, opposed); Cu3–Co −1.2 (1 at 3.28 Å, parallel), −13.6 (1 at 3.70 Å, opposed); Cu2–Cu2 −0.8 (2 at 3.96 Å, opposed); Cu1–Cu1 −3.5 (2 at 3.96 Å, opposed); Cu3–Cu3 −1.9 (2 at 3.96 Å, opposed); Co–Co −7.0 (2 at 3.96 Å, opposed).", "All of one atom's couplings add up to: Cu2 +5.72, Cu1 +11.1, Cu3 +18.9, Co +28.8 meV. In such a sum each counts as positive where it favours this order. In the model, parallel spins lie 17 meV per spin above this order, with the structure held.", "Cooled in UppASD, the model ends in a spiral or canted state, 0.68 meV per spin below this order. That gain is 7.7% of the cooled state's energy. In that state the Cu1–Cu3 pairs at 3.17 Å that are opposed in this order have a mean cosine of +0.56, and the Cu2–Cu1 pairs at 3.26 Å that are parallel in this order have a mean cosine of −0.87.", "In a classical Monte Carlo (UppASD) the cooled state orders at 29 K, against 96 K in mean field. That state isn't the collinear order that was calculated. The Curie–Weiss temperature is −80 K.", "With the same couplings, quantum spins that all had one S would have mean-field and Curie–Weiss temperatures (S + 1)/S times as large as these classical ones. But the model's moments differ in size, and if the real spins do too, no such factor holds.", "The remaining notes are on the crystal's structure and ground state.", "The crystal's relaxation began in space group Cm with 12 atoms in the primitive cell, and didn't keep that symmetry."]}, "run_times": {"this_property": ["r²SCAN+U single point, 23 runs (spin-polarised): from 19 s (24 atoms, 36 k-points) to 66 s (48 atoms, 18 k-points) on 16 vCPUs (AMD EPYC), summing to 13 min.", "UppASD, classical Heisenberg Monte Carlo temperature scan with the model's ground state (8 spins and 30 couplings per cell, supercells of some thousands of spins): 75 s on 16 vCPUs (AMD EPYC).", "Together these used 3.8 vCPU-hours."]}}